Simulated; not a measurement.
{"step": "CH2NH2* → CH2NH* + H*", "face": "TaSi₂(10-12)", "about": "Part of a network of reactions for the thermal atomic layer deposition of TaSi2 on itself. The slab was cut from the crystal at rev-vdW-DF2's lattice (a = 4.800, c = 6.586 Å), and is 7.6 Å thick, with its lowest 52% of atoms held and Si outermost. In rev-vdW-DF2 it had the lowest surface energy of 24 endings of 6 low-index faces that aren't polar, each in its smallest cell, at chemical potentials midway between those of the film's equilibria with its two neighbouring solids. In rev-vdW-DF2's tests of this slab with Cl, CO and an adatom, a finer k-mesh than the energies' moved an energy of adsorption by up to 0.009 eV (0.6%), a wider cell (where the site was the same) by 0.01 eV (0.7%), and more held layers by 0.06 eV (3.8%), where the percentages are of those energies' mean size.", "method": "Plane-wave PAW DFT in our DFT code. rev-vdW-DF2 made the structures and vibrations, from starts that learned potentials proposed, and r²SCAN+rVV10, optB88-vdW and RPBE are single points on those structures. optB88-vdW is close kin to rev-vdW-DF2, so their agreement shows little, and RPBE has no dispersion, so it binds large fragments too weakly. A star marks what is adsorbed. Each fragment is alone in its cell on a clean face, where a film that grows is crowded and rough. Energies are electronic, with no zero-point energy unless they say so. The slab is Ta27Si60, with its lowest 45 atoms held, in a cell of 1.53 nm² by 22.5 Å, with a dipole correction. Its k-mesh is 2×2 shifted for structures and 3×3 shifted for energies, which are extrapolated from a Gaussian smearing of 0.2 eV. Each energy had a search for lower electronic states. rev-vdW-DF2's also tested for a magnet, and the other methods have spin only where it found one. Wavenumbers are with the slab held still, so by the reduced mass the stretch of a bond to one of its atoms is too low, by up to about half where that atom is much the lighter. Reactants and products are each at their lowest found, and apart, from runs that aren't among those timed here. Atoms count as bonded within 1.22 times the sum of their covalent radii plus 0.1 Å, and hollows of different stacking aren't told apart.", "search": "The learned potential PET-MAD began 18 scans and 40 guesses with the bonds half made, and refined the lowest, which it also tried at 24 other places. Another learned potential climbed from 32 copies of the lowest tops. DFT tried 3 of the lowest paths, and a lower one may exist. Moves between sites and conformers are taken to be faster than the step. One calculator jumped between all these structures, which is the likely cause of any warning on its trajectory's energy.", "known_errors": ["Against 15 barriers of small molecules on Ru, Rh, Ir and NiAl, derived from measurements (three are those of functionals that match molecular beams, one of them RPBE), the mean absolute error was 0.41 eV (46% of the mean size) in rev-vdW-DF2, 0.50 (55%) in r²SCAN+rVV10, 0.35 (39%) in optB88-vdW and 0.16 (18%) in RPBE. On average rev-vdW-DF2 put the 7 from the gas 0.56 eV (77%) too low, the 5 splittings on the surface 0.29 eV (31%) too low and the 3 recombinations 0.28 eV (22%) too high. In rev-vdW-DF2, 29 differences between them of over 0.2 eV (0.87 on average) were 58% off, and 86% had the right sign. So rev-vdW-DF2 missed our pass mark (0.2 eV and 25%, with differences under 50% off and 85% right in sign). RPBE met it. Trends between faces are barely tested. No measured case had a halogen, a precursor or a large ligand, or was on Mo or a silicide.", "A random 162 steps were searched again on PET-MAD alone, about three times as hard and from another seed. In rev-vdW-DF2 its top was over 0.1 eV lower (about 14% of a typical barrier) in 24, and that much higher in 11. Only 10 of the lower ones were converged saddles that lead to the products, and those were at most 0.5 eV lower.", "As a test of the program alone, VASP made r²SCAN+rVV10 single points on the same structures for 1099 steps of smaller fragments without spin. Its barriers differed from our DFT code's by a mean 0.004 eV (0.6% of their mean size), and by at most 0.03."], "outcome": "The top is a saddle that was converged on DFT's forces, with a negative curvature along its mode. DFT relaxations from its two sides gave the structures before and after it. Those could stop at 0.05 eV/Å, so either may be a shelf and no true minimum.", "top_above_the_reactants_eV": {"rev-vdW-DF2": 1.23, "r²SCAN+rVV10": 1.37, "optB88-vdW": 1.26, "RPBE": 1.33, "range": "0.14 eV, 11% of their mean size (0.14 eV without RPBE)"}, "reaction_energy_eV": {"rev-vdW-DF2": -0.06, "r²SCAN+rVV10": -0.07, "optB88-vdW": -0.09, "RPBE": 0.1, "range": "0.19 eV, of values near zero (0.03 eV without RPBE)", "signs": "differ, but only by RPBE's"}, "rates": {"about": "By transition-state theory, at kT/h over the highest in free energy of the top and the two sides, with no tunnelling, diffusion or count of equivalent paths. Where two fragments meet, a constant is per site, and is to be multiplied by both coverages. The adsorbate's atoms vibrate harmonically on a rigid slab, with imaginary modes and those under 50 cm⁻¹ raised to that, which understates the entropy of what is loosely bound.", "°C": [200, 300, 400], "forward": {"rev-vdW-DF2_zero_point_change_to_the_top_eV": -0.24, "rev-vdW-DF2_prefactor_over_the_top_at_300_°C_per_s": "6.3e+12", "log10_rate_constant_per_s": {"rev-vdW-DF2": [2.2, 4.1, 5.5], "r²SCAN+rVV10": [0.7, 2.9, 4.4], "optB88-vdW": [1.8, 3.8, 5.2], "RPBE": [1.1, 3.2, 4.7], "range": [1.5, 1.2, 1.1], "range_without_RPBE": [1.5, 1.2, 1.1]}}, "backward": {"rev-vdW-DF2_zero_point_change_to_the_top_eV": -0.08, "rev-vdW-DF2_prefactor_over_the_top_at_300_°C_per_s": "1.2e+13", "log10_rate_constant_per_s": {"rev-vdW-DF2": [0.2, 2.5, 4.1], "r²SCAN+rVV10": [-1.4, 1.2, 3.0], "optB88-vdW": [-0.5, 1.9, 3.6], "RPBE": [0.7, 2.9, 4.5], "range": [2.1, 1.7, 1.5], "range_without_RPBE": [1.6, 1.3, 1.1]}}}, "in_rev-vdW-DF2": {"apart": {"CH2NH2*": "C to 1 Si; N to 1 Ta", "CH2NH*": "C to 1 Si; N to 2 Ta", "H*": "H to 1 Si and 1 Ta"}, "along_the_path": {"before": {"eV_against_the_top_on_the_structures_mesh": -1.21, "parting_N4–H6_Å": 1.03, "bonded": "C to 1 Si; N to 1 Ta"}, "top": {"eV_against_the_top_on_the_structures_mesh": 0.0, "parting_N4–H6_Å": 1.6, "bonded": "C to 1 Si; N to 1 Ta; H to 1 Si and 1 Ta"}, "after": {"eV_against_the_top_on_the_structures_mesh": -0.5, "parting_N4–H6_Å": 2.79, "bonded": "C to 1 Si; N to 1 Ta; H to 1 Si and 1 Ta"}}, "at_the_top": {"bonds_to_the_slab_Å": {"C1–Si(s)": [1.92], "N4–Ta(s)": [2.15], "H6–Si(s)": [1.87], "H6–Ta(s)": [2.18]}, "own_bonds_Å": {"C1–H2": 1.11, "C1–H3": 1.11, "C1–N4": 1.46, "N4–H5": 1.03}, "bader_charge_e": -1.14, "bader_charges_e": {"C1": -0.33, "H2": 0.01, "H3": 0.03, "N4": -1.09, "H5": 0.35, "H6": -0.13}, "work_function_eV": {"clean": 4.94, "with_it": 4.63}, "d_band_centre_of_the_bonded_atoms_when_clean_eV": 0.59, "largest_move_of_a_slab_atom_Å": 0.28, "wavenumbers_cm-1": "1159i 162 248 310 462 538 594 689 894 956 1006 1080 1116 1257 1401 2885 2928 3343", "structure_Å": "C1 0.00 0.00 1.27; H2 -0.49 0.77 1.89; H3 0.79 -0.48 1.87; N4 -0.94 -0.97 0.71; H5 -1.59 -1.38 1.39; H6 -1.99 0.01 0.00; Si(s) 0.73 0.73 -0.34; Ta(s) -0.34 -1.95 -1.11; Ta(s) -3.28 -0.77 -1.57; Si(s) -2.41 1.68 -0.70"}}, "doubts": ["Some of these results are doubtful; see the notes after them."], "notes_on_the_results": {"doubts": ["CH2NH* moves an atom of the slab by 1.27 Å, so it doesn't simply lie on the face as that was cut."]}, "run_times": ["a search for a fragment's poses with the learned potential PET-MAD (93 atoms): 260 s on 16 vCPUs (Intel Xeon).", "a search for a step's saddles with the learned potential PET-MAD (93 atoms): 1,010 s on 16 vCPUs (Intel Xeon).", "rev-vdW-DF2 search for a saddle and its ends in our DFT code, with the learned potential PET-MAD choosing the steps (93 atoms): 1,223 s on 16 vCPUs (Intel Xeon).", "rev-vdW-DF2 relaxation of a slab in our DFT code (87 atoms): 36 s on 16 vCPUs (AMD EPYC).", "rev-vdW-DF2 single point on a slab in our DFT code, with a search for lower electronic states, 3 runs (87 to 93 atoms): 24 to 318 s each on 16 vCPUs (AMD EPYC).", "r²SCAN+rVV10 single point on a slab in our DFT code, with a search for lower electronic states, 2 runs (87 to 93 atoms): 109 to 542 s each on 16 vCPUs (AMD EPYC, Intel Xeon).", "optB88-vdW single point on a slab in our DFT code, with a search for lower electronic states, 2 runs (87 to 93 atoms): 45 to 75 s each on 16 vCPUs (AMD EPYC).", "RPBE single point on a slab in our DFT code, with a search for lower electronic states, 2 runs (87 to 93 atoms): 39 to 76 s each on 16 vCPUs (AMD EPYC).", "searches for saddles and their ends with a learned potential, and not DFT (93 atoms): 6 s on one shared H100.", "rev-vdW-DF2 force constants of an adsorbate by finite differences in our DFT code (93 atoms): 636 s on 16 vCPUs (AMD EPYC)."]}